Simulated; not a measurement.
{"formula": "KNdP4O12", "space_group": "P2_1", "property": "effective masses", "method": {"name": "r²SCAN without spin–orbit coupling or phonons, as the bare bands' conductivity masses, averaged over each edge's carriers at 300 K", "program": "Our DFT code and BoltzTraP2 26.3.1"}, "notes": ["A carrier's mass is the harmonic mean over directions.", "The distance to the next band is the least at one k-point, among the states within 0.1 eV of the edge.", "Real 4f levels, which are left out, can lie within the gap, and then take the place of a band edge.", "Coordinates of k are in the reciprocal axes of the conventional cell.", "The remaining notes are on the crystal's structure and ground state.", "Nd is calculated as trivalent, with its 4f electrons held in the core, so their moment and levels are left out. Its PAW file is pslibrary's, regenerated with an added f projector that was set by agreement with VASP.", "The gap in r²SCAN is usually too narrow, but the 4f levels that are left out, above all Pr's and Tb's, can really lie inside a wide gap, and make the real one narrower still."], "caution": "Some of these results are doubtful; see the notes after them.", "values": {"electron_mass_mₑ": 0.59, "electron_masses_by_direction_mₑ": {"at 11° from the normal to the bc plane": 0.56, "along b": 0.6, "at 11° from c": 0.62}, "electron_density_of_states_mass_mₑ": 0.58, "effective_density_of_conduction_states_at_300_K_per_cm3": 1.1e+19, "conduction_bottom_at": "Γ", "distance_to_the_next_conduction_band_eV": 0.38, "hole_mass_mₑ": 6.0, "hole_masses_by_direction_mₑ": {"along b": 3.2, "at 6° from [10−1]": 6.7, "at 11° from [101]": 26}, "hole_density_of_states_mass_mₑ": 8.9, "effective_density_of_valence_states_at_300_K_per_cm3": 6.7e+20, "valence_top_at": "zone-boundary point k = (0.5, 0, −0.5)", "distance_to_the_next_valence_band_eV": 0.0}, "structure": {"cell": {"a": 7.301, "b": 8.473, "c": 8.022, "beta": 91.95}, "sites": [["K", "2a", 0.2305, 0.0117, 0.2798], ["Nd", "2a", 0.2649, 0.6967, 0.7572], ["P", "2a", 0.0659, 0.0732, 0.901], ["P", "2a", 0.121, 0.4435, 0.3973], ["P", "2a", 0.3979, 0.2755, 0.8963], ["P", "2a", 0.501, 0.5486, 0.3803], ["O", "2a", 0.0365, 0.2896, 0.3501], ["O", "2a", 0.0424, 0.5793, 0.2753], ["O", "2a", 0.0648, 0.604, 0.9641], ["O", "2a", 0.1099, 0.501, 0.5716], ["O", "2a", 0.1841, 0.9316, 0.9258], ["O", "2a", 0.1871, 0.228, 0.874], ["O", "2a", 0.331, 0.9488, 0.6127], ["O", "2a", 0.3298, 0.4353, 0.3448], ["O", "2a", 0.4162, 0.4356, 0.823], ["O", "2a", 0.4622, 0.2458, 0.0718], ["O", "2a", 0.4696, 0.6499, 0.5285], ["O", "2a", 0.4914, 0.652, 0.2144]], "relaxed_in": "r²SCAN", "starting_structure": "a measured one from the Crystallography Open Database"}, "ground_state": {"method": "r²SCAN", "program": "our DFT code", "energy_above_hull_meV_per_atom": 0, "magnetic_order_without_4f_moments": "none"}, "notes_on_the_results": {"on_the_method": {"known_error": "We have no test on bands as narrow as its holes', whose masses depend strongly on the functional, and whose real carriers often hop as small polarons."}}, "run_times": {"this_property": ["Our DFT code, r²SCAN single point with band energies, 5 runs (36 atoms, 24 k-points): from 25 s (bands at 40 k-points) to 1.8 min (bands at 320 k-points) on 16 vCPUs (AMD EPYC), summing to 6.0 min.", "Our DFT code, r²SCAN single point with band energies (36 atoms, 24 k-points, bands at 1 k-point): 30 s on 4 vCPUs (AMD EPYC).", "BoltzTraP2, band interpolation and Boltzmann transport (36 atoms, 8 bands, 492 irreducible k-points): 4 s on 4 vCPUs (Intel Xeon).", "Together these used 98 vCPU-minutes."]}}